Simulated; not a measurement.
{"formula": "Y2Hf2O5S2", "space_group": "I4/mmm", "property": "orbital make-up of the electronic states", "method": {"name": "r²SCAN, with Löwdin's projections of the states", "program": "our DFT code", "known_error": "In our tests on 61 crystals, our DFT code and VASP agreed within 0.05 eV on a centre and 1 point on a share nine times in ten, but another choice of orbitals often changes a share by 10 to 60% of itself, and typically moves a centre by 0.1 eV, or by 0.3 for an early metal's d and 0.7 for a metal's p."}, "notes": ["Our DFT code projects the states on free atoms' orbitals, made orthogonal by Löwdin's method, and our own script averages over energy, so counts and shares are approximate.", "A shell's centre is the mean energy of the middle 80% of its filled states, over all its element's atoms, and its marks are the means around their 10% and 90% points. Its count includes its share of the bonds, so a formally empty shell has one too.", "What a shell has below the lowest energy that is counted, as in the 2s bands of N, O and F, is left out, so its count can be short.", "Energies are from the valence-band top, and states are counted down to −12 eV. A shell may have gaps between its marks, so its centre is a mean and needn't be a level. Weight in a distant band can pull a mark far out, and the centre too.", "The shares of the highest filled and the lowest empty state are means over any states that are degenerate with them. Those within 0.3 eV can differ, since a flatter band nearby can outweigh that state.", "The rest of the states lies in shells that aren't named, such as most elements' outer s, or in no orbital, as between the atoms. Most metals' empty p shells aren't projected on, so their neighbours' counts and shares take in part of that weight.", "The d shell of Y is wide enough to take in part of the neighbours' states, so its weight in the filled states can be too high.", "These states are calculated without spin–orbit coupling, which would split Hf 5d.", "The remaining notes are on the crystal's structure and ground state.", "The gap in r²SCAN is typically 20 to 30% too narrow, by our tests."], "structure": {"cell": {"a": 3.91, "c": 23.669}, "sites": [["Y", "4e", 0, 0, 0.328], ["Hf", "4e", 0, 0, 0.0821], ["O", "2a", 0, 0, 0], ["O", "8g", 0, 0.5, 0.1071], ["S", "4e", 0, 0, 0.2073]], "relaxed_in": "r²SCAN", "starting_structure": "a calculated one from the Alexandria database"}, "values": {"filled_shells": {"Y 4d": {"electrons_per_atom": 1.5, "centre_eV": -3.42, "lower_mark_eV": -9.6, "upper_mark_eV": -0.9}, "Hf 5d": {"electrons_per_atom": 1.8, "centre_eV": -4.7, "lower_mark_eV": -5.5, "upper_mark_eV": -3.1}, "O 2p": {"electrons_per_atom": 4.9, "centre_eV": -3.86, "lower_mark_eV": -5.4, "upper_mark_eV": -2.3}, "S 3p": {"electrons_per_atom": 4.8, "centre_eV": -1.64, "lower_mark_eV": -3.7, "upper_mark_eV": -0.5}}, "shares_within_0.3_eV_of_the_valence_band_top_percent": {"S 3p": 87, "O 2p": 5, "Y 4d": 5, "the rest": 3}, "shares_within_0.3_eV_of_the_conduction_band_bottom_percent": {"Y 4d": 69, "Hf 5d": 12, "O 2p": 7, "S 3p": 1, "the rest": 12}, "shares_of_the_highest_filled_state_percent": {"S 3p": 92, "O 2p": 4, "Y 4d": 2, "the rest": 2}, "shares_of_the_lowest_empty_state_percent": {"Y 4d": 76, "O 2p": 8, "Hf 5d": 2, "the rest": 14}}, "ground_state": {"method": "r²SCAN", "program": "our DFT code", "energy_above_hull_meV_per_atom": 26, "magnetic_order": "none"}, "run_times": {"this_property": ["Our DFT code, r²SCAN single point with density of states (11 atoms, 7×7×7 k-mesh, 14×14×14 k-mesh for the density of states): 21 s on 16 vCPUs (AMD EPYC)."]}}